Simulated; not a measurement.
{"material": "amorphous Al₂Mg₂O₅ on Ga₂AsP", "family": "amorphous insulators on silicon, germanium and other cubic channels", "design": {"channel": "Ga2AsP", "host": "Al", "guest": "Mg", "share": 0.5, "nitrogen": 0}, "what": "one periodic stack of amorphous Al₂Mg₂O₅ and Ga₂AsP(001), with two interfaces", "formula": "Al34Ga48Mg34As20O97P20", "method": "A stack is periodic, with two abrupt interfaces on Ga₂AsP(001), and has no native oxide, interlayer, hydrogen or fixed charge. Both of the channel's faces end in Ga. The insulator has just enough extra anions to take the electrons of the faces' cut bonds. The channel is an unstrained, ordered cell of eight atoms, and not a random alloy. The insulator was melted and quenched between the faces by the learned potential PET-MAD, with every mass set to 25 u, under restraints that keep the channel whole, its back bonds free of anions, the anions apart and the film unpolarised. Then r²SCAN relaxed it for up to about eight steps at one k-point, with the channel's inner planes held, and lined up the two sides by the potentials at their atoms. The insulator's edges are medians over 6 cells of the glass alone, which PET-MAD quenched and r²SCAN relaxed. They are from PBE0 with 1/ε∞ of exact exchange, in one snapshot of PET-MAD's zero-point and 300 K vibrations. The channel's edges are HSE06's at r²SCAN's lattice, with the valence edge raised as spin–orbit coupling raises r²SCAN's. The code is our DFT code, but for the channel's lattice and spin–orbit shift and the glass's ε∞, which are VASP's.", "check_against_measurements": {"summary": "This method failed its check, against internal photoemission from one group on 12 channels and photoemission from seven groups on silicon. Between channels, a change in the insulator's conduction edge over the channel's valence edge was 0.68 eV off (root mean square), where 0.5 was allowed and predicting no change gives 0.70. A change of insulator was 0.69 eV off for electrons, against 0.64, and 0.87 for holes, against 0.92. Without silica, both were about twice as far off as predicting no change. Against internal photoemission, the conduction edges of insulators other than silica lay 0.5 eV too low on silicon, on average, and 0.5 eV too high on germanium. Barriers for holes were 0.7 eV too high on average, and Al₂O₃'s and HfO₂'s on silicon 0.9 to 2.3 eV too high. Nine of the alloy channels weren't compared, SiGe among them. The channel's gap, which the barrier for electrons subtracts, is unchecked, as are the density, the permittivity and the bonds.", "properties": {}}, "caveats": ["The potential feels no long-range field, and it sets where the ions near the interface end up, and so the interface's dipole. Melting eight pairs again in r²SCAN moved their mean barriers by up to 0.7 eV, and the standard errors leave that out.", "A stack has a gap if r²SCAN gives it over 0.3 eV at its one k-point. The others are averaged in, and the mean is unsound if they are the majority.", "By our own rule, a cell is partly crystallised if its cations' strongest Bragg peak is over half a perfect crystal's. Glassy ones have 0.15 to 0.4 of it, and some lie between.", "The hybrid's gaps of these glasses can miss those of real films by about 2 eV either way. Silica's is 9.9 eV against a measured 8.9 (Afanas'ev and Stesmans, 2000)."], "this_stack": {"electron_barrier_ev": 1.432, "hole_barrier_ev": 3.347, "r2scan_gap_at_one_k_point_ev": 2.073}, "mean_of_all_stacks": {"electron_barrier_ev": 1.411, "hole_barrier_ev": 3.367, "percent_with_a_gap": 100.0}, "partly_crystallised": false, "strongest_bragg_peak_of_the_cations": 0.26, "mean_atom_of_the_channel_faces": {"bonds_to_insulator_anions": 2.0, "bonds_to_insulator_cations": 0.438, "bonds_along_the_face": 0.0, "share_with_under_four_bonds": 0.062}, "largest_force_left_ev_angstrom": 0.021, "quench_ps": 13.8, "structure_from_learned_potential": {"lattice_angstrom": [[11.115, 0.0, 0.0], [0.0, 11.115, 0.0], [0.0, 0.0, 32.235]], "sites_fractional": [["Ga", 0.0107, 0.0372, 0.4421], ["Ga", 0.2357, 0.2457, 0.4267], ["Ga", 0.0416, 0.5288, 0.4256], ["Ga", 0.255, 0.7591, 0.4286], ["Ga", 0.4733, 0.9602, 0.4412], ["Ga", 0.7158, 0.2354, 0.4218], ["Ga", 0.5227, 0.5274, 0.43], ["Ga", 0.7428, 0.7574, 0.4334], ["P", 0.1279, 0.3791, 0.3836], ["As", 0.38, 0.1169, 0.3936], ["P", 0.1214, 0.8923, 0.3938], ["As", 0.3773, 0.6271, 0.3866], ["P", 0.6224, 0.3871, 0.386], ["As", 0.8739, 0.1238, 0.3901], ["P", 0.6182, 0.8775, 0.3909], ["As", 0.8795, 0.6347, 0.3903], ["Ga", 0.0019, 0.2512, 0.3445], ["Ga", 0.2463, 0.0036, 0.3469], ["Ga", 0.0081, 0.7587, 0.3472], ["Ga", 0.2496, 0.5023, 0.343], ["Ga", 0.5018, 0.2475, 0.346], ["Ga", 0.7418, 0.9978, 0.3461], ["Ga", 0.5073, 0.7528, 0.3447], ["Ga", 0.7535, 0.5078, 0.3448], ["P", 0.125, 0.125, 0.3017], ["As", 0.375, 0.375, 0.3017], ["P", 0.125, 0.625, 0.3017], ["As", 0.375, 0.875, 0.3017], ["P", 0.625, 0.125, 0.3017], ["As", 0.875, 0.375, 0.3017], ["P", 0.625, 0.625, 0.3017], ["As", 0.875, 0.875, 0.3017], ["Ga", 0.0044, 0.0, 0.2586], ["Ga", 0.2456, 0.25, 0.2586], ["Ga", 0.0044, 0.5, 0.2586], ["Ga", 0.2456, 0.75, 0.2586], ["Ga", 0.5044, 0.0, 0.2586], ["Ga", 0.7456, 0.25, 0.2586], ["Ga", 0.5044, 0.5, 0.2586], ["Ga", 0.7456, 0.75, 0.2586], ["P", 0.125, 0.375, 0.2155], ["As", 0.375, 0.125, 0.2155], ["P", 0.125, 0.875, 0.2155], ["As", 0.375, 0.625, 0.2155], ["P", 0.625, 0.375, 0.2155], ["As", 0.875, 0.125, 0.2155], ["P", 0.625, 0.875, 0.2155], ["As", 0.875, 0.625, 0.2155], ["Ga", 0.0044, 0.25, 0.1724], ["Ga", 0.2456, 0.0, 0.1724], ["Ga", 0.0044, 0.75, 0.1724], ["Ga", 0.2456, 0.5, 0.1724], ["Ga", 0.5044, 0.25, 0.1724], ["Ga", 0.7456, 0.0, 0.1724], ["Ga", 0.5044, 0.75, 0.1724], ["Ga", 0.7456, 0.5, 0.1724], ["P", 0.125, 0.125, 0.1293], ["As", 0.375, 0.375, 0.1293], ["P", 0.125, 0.625, 0.1293], ["As", 0.375, 0.875, 0.1293], ["P", 0.625, 0.125, 0.1293], ["As", 0.875, 0.375, 0.1293], ["P", 0.625, 0.625, 0.1293], ["As", 0.875, 0.875, 0.1293], ["Ga", 0.0091, 0.9944, 0.0862], ["Ga", 0.2505, 0.2458, 0.0876], ["Ga", 0.0026, 0.5003, 0.0842], ["Ga", 0.252, 0.745, 0.0858], ["Ga", 0.5115, 0.9994, 0.086], ["Ga", 0.745, 0.25, 0.086], ["Ga", 0.5024, 0.5085, 0.0854], ["Ga", 0.7513, 0.7405, 0.0828], ["P", 0.138, 0.3753, 0.045], ["As", 0.3806, 0.1243, 0.042], ["P", 0.1257, 0.8598, 0.0437], ["As", 0.3902, 0.6432, 0.0384], ["P", 0.6212, 0.3786, 0.0446], ["As", 0.8842, 0.1252, 0.0437], ["P", 0.6324, 0.8786, 0.0409], ["As", 0.8871, 0.6229, 0.0348], ["Ga", 0.0441, 0.2248, 0.0067], ["Ga", 0.2541, 0.9812, 0.006], ["Ga", 0.0334, 0.744, 0.9871], ["Ga", 0.2543, 0.5081, 0.0024], ["Ga", 0.4686, 0.2888, 0.0029], ["Ga", 0.7932, 0.9676, 0.0028], ["Ga", 0.4897, 0.8088, 0.9903], ["Ga", 0.7505, 0.487, 0.9988], ["O", 0.1534, 0.2163, 0.6389], ["O", 0.1801, 0.7374, 0.704], ["Mg", 0.7359, 0.84, 0.6623], ["O", 0.5078, 0.263, 0.533], ["Al", 0.4567, 0.9498, 0.8644], ["Al", 0.8834, 0.1216, 0.5359], ["O", 0.6483, 0.6276, 0.4521], ["Mg", 0.1734, 0.7216, 0.8245], ["Al", 0.8795, 0.8787, 0.5176], ["O", 0.9768, 0.5189, 0.5575], ["O", 0.7282, 0.6717, 0.6955], ["O", 0.1374, 0.088, 0.983], ["O", 0.9612, 0.0772, 0.8074], ["O", 0.6374, 0.3183, 0.6085], ["Mg", 0.5171, 0.4516, 0.9424], ["Al", 0.7331, 0.2829, 0.6495], ["Mg", 0.4367, 0.5005, 0.6369], ["Mg", 0.445, 0.7769, 0.6338], ["Mg", 0.5828, 0.1489, 0.7994], ["O", 0.6222, 0.1813, 0.4609], ["O", 0.0354, 0.0508, 0.8984], ["Al", 0.0405, 0.6965, 0.7323], ["Al", 0.1203, 0.1419, 0.9324], ["Mg", 0.4787, 0.2433, 0.5954], ["Al", 0.9146, 0.3572, 0.9302], ["Al", 0.6285, 0.6615, 0.917], ["Al", 0.7173, 0.0909, 0.7014], ["Al", 0.5815, 0.1309, 0.5105], ["Al", 0.5788, 0.6241, 0.6827], ["O", 0.6278, 0.3793, 0.8591], ["Mg", 0.7103, 0.2215, 0.947], ["Al", 0.7674, 0.3247, 0.8469], ["O", 0.1371, 0.4642, 0.6217], ["O", 0.2249, 0.2913, 0.7611], ["O", 0.3486, 0.8835, 0.969], ["Al", 0.1301, 0.4654, 0.5692], ["O", 0.2504, 0.0644, 0.7812], ["Al", 0.9737, 0.5274, 0.7959], ["O", 0.8094, 0.3522, 0.9703], ["O", 0.4288, 0.5359, 0.8284], ["O", 0.9905, 0.6425, 0.6832], ["O", 0.4987, 0.3006, 0.7848], ["O", 0.817, 0.6668, 0.6036], ["O", 0.2473, 0.0765, 0.5887], ["Mg", 0.0593, 0.2156, 0.7867], ["Mg", 0.8498, 0.5721, 0.6579], ["O", 0.1534, 0.3154, 0.552], ["Mg", 0.8424, 0.3725, 0.7254], ["Al", 0.2454, 0.3073, 0.8781], ["O", 0.5176, 0.9893, 0.4967], ["Al", 0.9906, 0.9982, 0.707], ["Mg", 0.6767, 0.3198, 0.5502], ["Mg", 0.2484, 0.7055, 0.5821], ["O", 0.5745, 0.6183, 0.6265], ["Al", 0.3537, 0.5677, 0.8769], ["O", 0.4533, 0.0403, 0.8183], ["O", 0.6398, 0.7256, 0.777], ["Mg", 0.5765, 0.3758, 0.7327], ["O", 0.5449, 0.8229, 0.8524], ["O", 0.0731, 0.124, 0.7293], ["O", 0.0959, 0.9858, 0.661], ["Mg", 0.4872, 0.7026, 0.8113], ["O", 0.3269, 0.6418, 0.6312], ["Al", 0.979, 0.9137, 0.7946], ["O", 0.7895, 0.9379, 0.8869], ["O", 0.1646, 0.2248, 0.8403], ["Mg", 0.338, 0.7731, 0.7252], ["Al", 0.1324, 0.1902, 0.5849], ["O", 0.9479, 0.5012, 0.9128], ["O", 0.755, 0.1833, 0.8188], ["O", 0.779, 0.8331, 0.4802], ["Al", 0.7449, 0.629, 0.751], ["O", 0.3764, 0.4122, 0.9785], ["O", 0.2396, 0.4596, 0.8897], ["O", 0.5419, 0.2712, 0.9489], ["O", 0.3766, 0.8295, 0.4614], ["O", 0.8569, 0.0742, 0.728], ["O", 0.8593, 0.4501, 0.8316], ["O", 0.6283, 0.966, 0.6866], ["O", 0.4242, 0.9315, 0.7383], ["Mg", 0.6764, 0.0162, 0.5912], ["Al", 0.1504, 0.4271, 0.7446], ["O", 0.0889, 0.8731, 0.8288], ["Mg", 0.8795, 0.094, 0.8662], ["Mg", 0.4744, 0.8205, 0.5176], ["O", 0.8203, 0.9063, 0.7999], ["O", 0.5004, 0.4927, 0.4863], ["Al", 0.6625, 0.7009, 0.5905], ["O", 0.3544, 0.943, 0.6421], ["Al", 0.2221, 0.3561, 0.6485], ["Mg", 0.9487, 0.898, 0.9188], ["O", 0.0027, 0.4718, 0.4791], ["O", 0.9963, 0.3839, 0.763], ["O", 0.1415, 0.65, 0.4488], ["O", 0.0817, 0.7238, 0.6065], ["Mg", 0.394, 0.3691, 0.5056], ["O", 0.6591, 0.5537, 0.9565], ["Mg", 0.1563, 0.0278, 0.8499], ["O", 0.255, 0.6885, 0.878], ["O", 0.8321, 0.3985, 0.6653], ["Mg", 0.4533, 0.0096, 0.6865], ["O", 0.6019, 0.688, 0.5392], ["O", 0.9133, 0.2768, 0.5167], ["O", 0.3729, 0.8349, 0.5671], ["O", 0.541, 0.0371, 0.8998], ["O", 0.1468, 0.5982, 0.9726], ["Al", 0.3568, 0.9486, 0.7858], ["O", 0.7189, 0.1441, 0.5405], ["O", 0.8964, 0.9056, 0.6667], ["O", 0.3164, 0.1254, 0.6912], ["O", 0.6341, 0.845, 0.6108], ["O", 0.0101, 0.6185, 0.8424], ["Al", 0.8052, 0.0606, 0.7817], ["O", 0.034, 0.2689, 0.9486], ["O", 0.943, 0.0159, 0.495], ["O", 0.3315, 0.7878, 0.7917], ["O", 0.0766, 0.7811, 0.9308], ["O", 0.834, 0.2599, 0.8936], ["O", 0.0114, 0.8656, 0.743], ["Mg", 0.9224, 0.0241, 0.6204], ["Al", 0.8963, 0.434, 0.5183], ["Mg", 0.5943, 0.8758, 0.7406], ["O", 0.1206, 0.5761, 0.7686], ["O", 0.5122, 0.4879, 0.6932], ["O", 0.2059, 0.441, 0.6951], ["Al", 0.3757, 0.9813, 0.5885], ["Mg", 0.3291, 0.2134, 0.8061], ["O", 0.6568, 0.0492, 0.7588], ["Al", 0.631, 0.572, 0.5038], ["Al", 0.8787, 0.5698, 0.8699], ["Mg", 0.0527, 0.8087, 0.6587], ["Mg", 0.4383, 0.1789, 0.9106], ["O", 0.7409, 0.4668, 0.5213], ["O", 0.969, 0.7503, 0.5293], ["Mg", 0.7225, 0.8151, 0.8398], ["O", 0.3972, 0.2902, 0.8591], ["O", 0.7503, 0.6643, 0.8786], ["O", 0.3645, 0.3473, 0.624], ["O", 0.4837, 0.5906, 0.9072], ["Mg", 0.0831, 0.6287, 0.5043], ["O", 0.5059, 0.0687, 0.5855], ["Al", 0.2279, 0.0656, 0.6483], ["O", 0.7177, 0.473, 0.7511], ["O", 0.209, 0.5772, 0.5422], ["Mg", 0.0941, 0.2983, 0.4941], ["O", 0.7739, 0.1234, 0.6431], ["Mg", 0.1696, 0.5982, 0.6614], ["Mg", 0.2495, 0.8268, 0.9169], ["O", 0.2604, 0.1982, 0.9175], ["O", 0.261, 0.3375, 0.4721], ["O", 0.6002, 0.8082, 0.9408], ["O", 0.6751, 0.2487, 0.7022], ["Mg", 0.1145, 0.593, 0.9112], ["Al", 0.2246, 0.1473, 0.7338], ["Al", 0.9572, 0.675, 0.5776], ["O", 0.8962, 0.8657, 0.9757], ["O", 0.303, 0.9514, 0.8768], ["Al", 0.497, 0.3909, 0.8309], ["O", 0.7181, 0.0503, 0.959], ["O", 0.8382, 0.958, 0.5642], ["O", 0.1093, 0.1635, 0.4535], ["Al", 0.6621, 0.9517, 0.9208], ["O", 0.9906, 0.13, 0.5774], ["O", 0.4914, 0.7493, 0.6947], ["O", 0.9009, 0.6397, 0.7638]]}, "structure_after_r2scan": {"lattice_angstrom": [[11.115, 0.0, 0.0], [0.0, 11.115, 0.0], [0.0, 0.0, 32.235]], "sites_fractional": [["Ga", 0.0057, 0.0308, 0.4422], ["Ga", 0.2314, 0.2396, 0.4267], ["Ga", 0.0381, 0.5231, 0.4252], ["Ga", 0.2508, 0.7537, 0.4288], ["Ga", 0.4698, 0.954, 0.4412], ["Ga", 0.7142, 0.2346, 0.4226], ["Ga", 0.5184, 0.5213, 0.4294], ["Ga", 0.7377, 0.7508, 0.4335], ["P", 0.1263, 0.375, 0.3833], ["As", 0.3791, 0.1137, 0.3941], ["P", 0.1192, 0.8889, 0.3938], ["As", 0.3742, 0.6241, 0.3865], ["P", 0.6214, 0.3844, 0.3856], ["As", 0.8709, 0.1222, 0.3904], ["P", 0.6158, 0.8738, 0.391], ["As", 0.8778, 0.6324, 0.3903], ["Ga", 0.9995, 0.2482, 0.3445], ["Ga", 0.2444, 0.0019, 0.3472], ["Ga", 0.0072, 0.7567, 0.3472], ["Ga", 0.2473, 0.5, 0.3429], ["Ga", 0.5003, 0.2453, 0.3461], ["Ga", 0.7396, 0.9962, 0.3463], ["Ga", 0.5053, 0.75, 0.3448], ["Ga", 0.752, 0.5066, 0.3448], ["P", 0.125, 0.125, 0.3017], ["As", 0.375, 0.375, 0.3017], ["P", 0.125, 0.625, 0.3017], ["As", 0.375, 0.875, 0.3017], ["P", 0.625, 0.125, 0.3017], ["As", 0.875, 0.375, 0.3017], ["P", 0.625, 0.625, 0.3017], ["As", 0.875, 0.875, 0.3017], ["Ga", 0.0044, 0.0, 0.2586], ["Ga", 0.2456, 0.25, 0.2586], ["Ga", 0.0044, 0.5, 0.2586], ["Ga", 0.2456, 0.75, 0.2586], ["Ga", 0.5044, 0.0, 0.2586], ["Ga", 0.7456, 0.25, 0.2586], ["Ga", 0.5044, 0.5, 0.2586], ["Ga", 0.7456, 0.75, 0.2586], ["P", 0.125, 0.375, 0.2155], ["As", 0.375, 0.125, 0.2155], ["P", 0.125, 0.875, 0.2155], ["As", 0.375, 0.625, 0.2155], ["P", 0.625, 0.375, 0.2155], ["As", 0.875, 0.125, 0.2155], ["P", 0.625, 0.875, 0.2155], ["As", 0.875, 0.625, 0.2155], ["Ga", 0.0044, 0.25, 0.1724], ["Ga", 0.2456, 0.0, 0.1724], ["Ga", 0.0044, 0.75, 0.1724], ["Ga", 0.2456, 0.5, 0.1724], ["Ga", 0.5044, 0.25, 0.1724], ["Ga", 0.7456, 0.0, 0.1724], ["Ga", 0.5044, 0.75, 0.1724], ["Ga", 0.7456, 0.5, 0.1724], ["P", 0.125, 0.125, 0.1293], ["As", 0.375, 0.375, 0.1293], ["P", 0.125, 0.625, 0.1293], ["As", 0.375, 0.875, 0.1293], ["P", 0.625, 0.125, 0.1293], ["As", 0.875, 0.375, 0.1293], ["P", 0.625, 0.625, 0.1293], ["As", 0.875, 0.875, 0.1293], ["Ga", 0.0076, 0.9953, 0.0862], ["Ga", 0.2493, 0.2455, 0.0874], ["Ga", 0.0014, 0.5004, 0.0841], ["Ga", 0.2506, 0.7452, 0.0858], ["Ga", 0.5107, 0.9996, 0.086], ["Ga", 0.7441, 0.2498, 0.0858], ["Ga", 0.5023, 0.508, 0.0853], ["Ga", 0.7493, 0.7402, 0.0826], ["P", 0.1339, 0.3727, 0.0451], ["As", 0.3771, 0.1212, 0.0419], ["P", 0.1207, 0.8577, 0.0443], ["As", 0.3871, 0.6409, 0.0384], ["P", 0.6175, 0.3754, 0.0445], ["As", 0.8799, 0.1233, 0.0434], ["P", 0.6278, 0.8759, 0.0415], ["As", 0.8814, 0.6195, 0.0344], ["Ga", 0.0395, 0.2223, 0.0066], ["Ga", 0.249, 0.9779, 0.0064], ["Ga", 0.027, 0.7413, 0.9879], ["Ga", 0.2495, 0.5051, 0.0028], ["Ga", 0.4641, 0.2852, 0.0028], ["Ga", 0.7866, 0.9654, 0.003], ["Ga", 0.4834, 0.804, 0.9909], ["Ga", 0.7436, 0.4831, 0.9975], ["O", 0.1393, 0.2079, 0.6387], ["O", 0.166, 0.7296, 0.7034], ["Mg", 0.7216, 0.8322, 0.6623], ["O", 0.4969, 0.2551, 0.5328], ["Al", 0.4488, 0.9376, 0.865], ["Al", 0.8724, 0.1143, 0.5353], ["O", 0.6434, 0.6204, 0.4516], ["Mg", 0.1615, 0.7165, 0.8255], ["Al", 0.87, 0.872, 0.5178], ["O", 0.965, 0.5096, 0.5561], ["O", 0.7138, 0.663, 0.6955], ["O", 0.1309, 0.0844, 0.984], ["O", 0.9496, 0.0706, 0.8077], ["O", 0.6208, 0.3119, 0.6092], ["Mg", 0.5091, 0.4465, 0.9421], ["Al", 0.7177, 0.2755, 0.6498], ["Mg", 0.4233, 0.4916, 0.6365], ["Mg", 0.431, 0.7665, 0.6326], ["Mg", 0.5695, 0.1405, 0.799], ["O", 0.6145, 0.1797, 0.4597], ["O", 0.0266, 0.0431, 0.8989], ["Al", 0.027, 0.6884, 0.7318], ["Al", 0.1112, 0.1343, 0.9327], ["Mg", 0.4638, 0.2344, 0.5952], ["Al", 0.9062, 0.3503, 0.9295], ["Al", 0.6169, 0.6578, 0.9161], ["Al", 0.7048, 0.083, 0.7013], ["Al", 0.5744, 0.1279, 0.5089], ["Al", 0.5645, 0.6168, 0.6823], ["O", 0.6167, 0.3703, 0.8591], ["Mg", 0.7017, 0.2164, 0.9461], ["Al", 0.7568, 0.3176, 0.8462], ["O", 0.1207, 0.4554, 0.6208], ["O", 0.2081, 0.2846, 0.7602], ["O", 0.3411, 0.878, 0.9698], ["Al", 0.1181, 0.4561, 0.5683], ["O", 0.2451, 0.0611, 0.7826], ["Al", 0.9609, 0.521, 0.7953], ["O", 0.8012, 0.3465, 0.9697], ["O", 0.4168, 0.5276, 0.829], ["O", 0.9756, 0.6344, 0.6829], ["O", 0.4837, 0.2929, 0.7848], ["O", 0.8049, 0.6562, 0.6028], ["O", 0.2326, 0.0669, 0.5886], ["Mg", 0.0452, 0.2089, 0.7861], ["Mg", 0.8359, 0.5632, 0.6576], ["O", 0.1416, 0.3061, 0.5515], ["Mg", 0.8251, 0.363, 0.7254], ["Al", 0.2345, 0.3006, 0.8788], ["O", 0.5124, 0.9848, 0.4969], ["Al", 0.9772, 0.9893, 0.7069], ["Mg", 0.6642, 0.3143, 0.5513], ["Mg", 0.2358, 0.6963, 0.5813], ["O", 0.5617, 0.6112, 0.6261], ["Al", 0.3426, 0.5609, 0.8774], ["O", 0.4515, 0.0211, 0.8181], ["O", 0.6259, 0.7188, 0.7767], ["Mg", 0.5615, 0.369, 0.7324], ["O", 0.5358, 0.8071, 0.8555], ["O", 0.0628, 0.1103, 0.7305], ["O", 0.0809, 0.9779, 0.6607], ["Mg", 0.4756, 0.6942, 0.8116], ["O", 0.3129, 0.6319, 0.6304], ["Al", 0.9673, 0.907, 0.7949], ["O", 0.7803, 0.9314, 0.8879], ["O", 0.1516, 0.2217, 0.8407], ["Mg", 0.3239, 0.7663, 0.7243], ["Al", 0.1191, 0.1819, 0.5846], ["O", 0.9396, 0.4952, 0.913], ["O", 0.7431, 0.1779, 0.8178], ["O", 0.7674, 0.8254, 0.4811], ["Al", 0.7309, 0.6211, 0.7509], ["O", 0.3713, 0.4085, 0.9796], ["O", 0.2306, 0.4523, 0.8914], ["O", 0.533, 0.2655, 0.9485], ["O", 0.3722, 0.8248, 0.4615], ["O", 0.8449, 0.0679, 0.7279], ["O", 0.8488, 0.4431, 0.8319], ["O", 0.6152, 0.9584, 0.6865], ["O", 0.41, 0.9242, 0.7376], ["Mg", 0.663, 0.009, 0.5909], ["Al", 0.1336, 0.4195, 0.7432], ["O", 0.0775, 0.8682, 0.8292], ["Mg", 0.8707, 0.086, 0.8661], ["Mg", 0.4673, 0.8155, 0.5177], ["O", 0.8085, 0.9005, 0.8007], ["O", 0.493, 0.4867, 0.4857], ["Al", 0.6513, 0.693, 0.5902], ["O", 0.3377, 0.9319, 0.6419], ["Al", 0.2067, 0.3484, 0.6475], ["Mg", 0.9395, 0.8912, 0.9191], ["O", 0.9929, 0.4648, 0.4777], ["O", 0.9805, 0.3763, 0.7623], ["O", 0.1355, 0.6456, 0.4486], ["O", 0.0689, 0.7133, 0.6064], ["Mg", 0.3863, 0.3637, 0.5048], ["O", 0.6499, 0.5497, 0.956], ["Mg", 0.1481, 0.0219, 0.8497], ["O", 0.2433, 0.6812, 0.8789], ["O", 0.817, 0.3906, 0.6656], ["Mg", 0.4397, 0.9997, 0.6852], ["O", 0.5916, 0.6801, 0.5389], ["O", 0.9042, 0.2674, 0.5145], ["O", 0.3622, 0.8264, 0.5669], ["O", 0.5312, 0.0282, 0.9002], ["O", 0.1399, 0.5947, 0.9738], ["Al", 0.3475, 0.9408, 0.7859], ["O", 0.7081, 0.1397, 0.5404], ["O", 0.8813, 0.8987, 0.667], ["O", 0.3026, 0.1158, 0.691], ["O", 0.6233, 0.837, 0.6103], ["O", 0.9998, 0.6115, 0.8417], ["Al", 0.7928, 0.054, 0.7814], ["O", 0.0256, 0.2625, 0.9484], ["O", 0.9349, 0.0083, 0.4948], ["O", 0.3206, 0.7808, 0.7925], ["O", 0.0682, 0.7755, 0.9316], ["O", 0.8248, 0.2531, 0.8931], ["O", 0.998, 0.8571, 0.7433], ["Mg", 0.908, 0.0188, 0.6206], ["Al", 0.886, 0.4243, 0.5167], ["Mg", 0.5807, 0.8707, 0.741], ["O", 0.1059, 0.567, 0.7674], ["O", 0.4978, 0.481, 0.693], ["O", 0.191, 0.433, 0.6941], ["Al", 0.3613, 0.9723, 0.5887], ["Mg", 0.3127, 0.2169, 0.8052], ["O", 0.6449, 0.041, 0.7586], ["Al", 0.6235, 0.5657, 0.5032], ["Al", 0.8699, 0.563, 0.8698], ["Mg", 0.0369, 0.8007, 0.658], ["Mg", 0.4287, 0.1707, 0.9102], ["O", 0.7311, 0.4583, 0.5208], ["O", 0.9591, 0.7427, 0.5292], ["Mg", 0.7122, 0.8072, 0.8401], ["O", 0.3855, 0.2827, 0.859], ["O", 0.7419, 0.6579, 0.879], ["O", 0.3493, 0.3395, 0.6233], ["O", 0.472, 0.5859, 0.9078], ["Mg", 0.0722, 0.621, 0.5035], ["O", 0.4914, 0.0603, 0.5883], ["Al", 0.2131, 0.0572, 0.6481], ["O", 0.7025, 0.4652, 0.7516], ["O", 0.1973, 0.5681, 0.5418], ["Mg", 0.0851, 0.2902, 0.4931], ["O", 0.7593, 0.1169, 0.6433], ["Mg", 0.1544, 0.5907, 0.6602], ["Mg", 0.2403, 0.821, 0.9172], ["O", 0.2512, 0.1896, 0.9176], ["O", 0.2519, 0.333, 0.472], ["O", 0.5931, 0.8027, 0.9422], ["O", 0.6613, 0.2408, 0.7027], ["Mg", 0.1057, 0.5865, 0.9124], ["Al", 0.2129, 0.1381, 0.7341], ["Al", 0.9452, 0.6644, 0.5768], ["O", 0.8915, 0.8641, 0.9769], ["O", 0.2944, 0.9437, 0.8769], ["Al", 0.486, 0.3831, 0.8311], ["O", 0.7079, 0.046, 0.9597], ["O", 0.8264, 0.9526, 0.5637], ["O", 0.1067, 0.1549, 0.4534], ["Al", 0.6533, 0.9459, 0.9217], ["O", 0.9762, 0.1247, 0.5776], ["O", 0.4769, 0.7419, 0.6938], ["O", 0.8865, 0.6324, 0.7637]]}, "definitions": "The barrier for holes is the channel's valence edge less the insulator's, and that for electrons is the insulator's conduction edge less the channel's. By our own rule, the glass's valence edge passes over one filled level for every 20 anions, which in oxides usually puts it 0.2 to 0.7 eV under the highest, and with nitrogen can put it further. Its conduction edge passes over up to as many empty levels that are spread over fewer than ten atoms.", "run_times": ["r²SCAN and HSE06 on the channel's crystal in our DFT code (8 atoms): 49 s on 16 vCPUs (AMD EPYC).", "melt, quench and vibrations of the glass with PET-MAD, 6 runs (126 atoms): 1,269 to 2,663 s each on 4 vCPUs (AMD EPYC, Intel Xeon).", "r²SCAN relaxation of the glass in our DFT code, 6 runs (126 atoms): 90 to 244 s each on 16 vCPUs (AMD EPYC, Intel Xeon).", "levels of the glass in our DFT code, once with HSE06 and twice with dielectric-dependent PBE0, 6 runs (126 atoms): 185 to 324 s each on 16 vCPUs (AMD EPYC).", "melt and quench of the insulator on the channel with PET-MAD, 10 runs (253 atoms): 634 to 1,503 s each on 16 vCPUs (AMD EPYC, Intel Xeon).", "r²SCAN relaxation of the stack in our DFT code, 10 runs (253 atoms): 143 to 436 s each on 16 vCPUs (AMD EPYC, Intel Xeon)."]}